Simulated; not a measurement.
{"formula": "C13H16O4S2", "space_group": "P2_1", "property": "band gap", "method": {"name": "HSE06, without phonons or spin–orbit coupling, but for the values that name the coupling", "program": "dft", "known_error": "In our tests on crystals of molecules or rare-gas atoms, HSE06's gap was 2 to 4.6 eV narrower than our G₀W₀'s and 3.8 narrower than one measured band gap, though 0.3 above one edge of absorption."}, "notes": ["HSE06's band edges were sought on its k-mesh, at points where the ground state's bands lie at or near their edges, and where its own levels pointed to a narrower gap. So a place that symmetry doesn't fix is usually taken from those bands, and is only rough.", "Coordinates of k are in the reciprocal axes of the conventional cell."], "values": {"band_gap_eV": 5.36, "gap_type": "indirect, but nearly direct", "valence_top_at": "zone-boundary point k = (0, 0.5, 0.5)", "conduction_bottom_at": "near k = (0.5, 0.46, −0.42)", "least_direct_gap_eV": 5.37, "least_direct_gap_at": "zone-boundary point k = (0, 0.5, 0.5)", "band_gap_with_spin_orbit_eV": 5.36}, "structure": {"cell": {"a": 9.822, "b": 5.76, "c": 12.212, "beta": 104.16}, "sites": [["C", "2a", 0.0095, 0, 0.3153], ["C", "2a", 0.0232, 0.8528, 0.7951], ["C", "2a", 0.0427, 0.139, 0.2324], ["C", "2a", 0.0914, 0.5713, 0.6293], ["C", "2a", 0.1223, 0.9279, 0.7393], ["C", "2a", 0.1564, 0.7854, 0.6575], ["C", "2a", 0.2673, 0.4228, 0.9605], ["C", "2a", 0.3263, 0.5098, 0.2768], ["C", "2a", 0.377, 0.5261, 0.1854], ["C", "2a", 0.4321, 0.4081, 0.3739], ["C", "2a", 0.4528, 0.8136, 0.6819], ["C", "2a", 0.4685, 0.5538, 0.7017], ["C", "2a", 0.4734, 0.9462, 0.7951], ["H", "2a", 0.0031, 0.4611, 0.1405], ["H", "2a", 0.0629, 0.8363, 0.3382], ["H", "2a", 0.119, 0.0785, 0.188], ["H", "2a", 0.1198, 0.4635, 0.5657], ["H", "2a", 0.1714, 0.0964, 0.7575], ["H", "2a", 0.1999, 0.2902, 0.9833], ["H", "2a", 0.2179, 0.4976, 0.8783], ["H", "2a", 0.2238, 0.5675, 0.2831], ["H", "2a", 0.3711, 0.3539, 0.9617], ["H", "2a", 0.3903, 0.4877, 0.7437], ["H", "2a", 0.3879, 0.273, 0.4178], ["H", "2a", 0.4048, 0.0978, 0.7884], ["H", "2a", 0.4277, 0.0207, 0.2431], ["H", "2a", 0.4528, 0.8361, 0.862], ["H", "2a", 0.4583, 0.4587, 0.6231], ["H", "2a", 0.4707, 0.5451, 0.4358], ["O", "2a", 0.1498, 0.7277, 0.0693], ["O", "2a", 0.2737, 0.1301, 0.5764], ["O", "2a", 0.2719, 0.7407, 0.487], ["O", "2a", 0.3786, 0.8264, 0.0281], ["S", "2a", 0.2867, 0.6537, 0.0588], ["S", "2a", 0.2842, 0.88, 0.5876]], "relaxed_in": "r²SCAN+rVV10", "starting_structure": "a measured one from the Crystallography Open Database"}, "ground_state": {"method": "r²SCAN+rVV10", "program": "dft", "energy_above_hull_meV_per_atom": 204, "band_gap_eV": 4.54, "magnetic_order": "none"}, "notes_on_the_results": {"notes": ["Spin–orbit coupling doesn't change the gap in r²SCAN on this structure, and so is taken not to change HSE06's."]}, "run_times": {"this_property": ["HSE06 single point with band energies (70 atoms, 12 k-points, bands at 10 k-points): 54 s on 32 vCPUs (Intel Xeon).", "r²SCAN single point, 2 runs (70 atoms): 21 s (18 k-points) and 48 s (60 k-points) on 16 vCPUs (Intel Xeon).", "r²SCAN single point with band energies, 3 runs (70 atoms, 18 k-points): from 30 s (bands at 48 k-points) to 63 s (bands at 54 k-points) on 16 vCPUs, summing to 2.0 min.", "r²SCAN+SOC single point with band energies (70 atoms, 18 k-points, with a search for the band edges over many further k-points): 2.3 min on 16 vCPUs (AMD EPYC).", "Together these used 2.0 vCPU-hours.", "Of these, the runs added for a study of the band edges with spin–orbit coupling (methods run: r²SCAN, r²SCAN+SOC) used 89 vCPU-minutes.", "A calculation may also rest on runs that weren't added for it."]}}